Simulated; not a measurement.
{"formula": "Sc0.75Gd1.25O3", "space_group": "Ia-3", "property": "random alloy", "of": {"alloy": "(Sc1-xGdx)2O3", "x": 0.625}, "method": {"name": "r²SCAN on a special quasirandom cell of 40 atoms, at 0 K and without the entropy of mixing; the gap is HSE06's without spin–orbit coupling, from that cell's highest filled level to its lowest empty one", "program": "The DFT code, and icet 4.0 for the arrangement"}, "notes": ["The gap is that of one small arrangement, whose outermost levels may lie on a few atoms, so it can differ in a larger cell.", "r²SCAN can choose the wrong magnetic order for an end member, or give one to a crystal that really has none.", "The distances are means over each shared site's 6 nearest atoms.", "Sc is spread evenly over 2 kinds of site, though real atoms may prefer one.", "The formation energy is relative to ferromagnetic hcp Gd, hcp Sc (ferromagnetic in r²SCAN, unlike the real metal; the moments lower it by about 40 meV per atom) and O₂ molecules.", "Our list of phases has no other structure of this formula, so none was compared."], "structure": {"cell": {"a": 10.444}, "sites": [[{"Sc": 0.375, "Gd": 0.625}, "8a", 0, 0, 0], [{"Sc": 0.375, "Gd": 0.625}, "24d", 0.2812, 0, 0.25], ["O", "48e", 0.0995, 0.143, 0.6297]], "relaxed_in": "r²SCAN", "starting_structure": "one between the relaxed Sc2O3 and Gd2O3, both begun in the structure of Sc2O3, which is a measured one from the Crystallography Open Database"}, "values": {"band_gap_eV": 5.38, "mixing_energy_meV_per_atom": 43.3, "interaction_parameter_eV_per_shared_site": 0.462, "formation_energy_eV_per_atom": -3.729, "net_spin_moment_μB_per_atom": null, "mean_sizes_of_spin_moments_in_atomic_spheres_μB": {"Gd": 6.83}, "density_g_per_cm3": 6.49, "volume_Å3_per_atom": 14.24, "volume_above_vegards_law_percent": 0.1, "mean_nearest_neighbour_distances_Å": {"Sc–O": 2.17, "Gd–O": 2.3}}, "ground_state": {"method": "r²SCAN", "program": "dft", "energy_above_hull_meV_per_atom": 52}, "notes_on_the_results": {"notes": ["Among measured and predicted phases the hull is of Gd3ScO6 (R-3) and GdScO3 (Pnma), and lies 9 meV per atom below the end members in this structure, from which the mixing energy is taken.", "The cell's spins were started in the ferrimagnetic order that was found for Gd2O3. No other start was tried, so a lower state may exist, and a real alloy's spins may be disordered. The mixing energy is taken from each end member's own lowest state, which for Sc2O3 has no moments.", "The cell's net moment of 0.35 μB per atom doesn't count as a value, since it depends on how this one arrangement shares the atoms between the two directions of spin.", "The structure is the supercell's average, in Sc2O3's symmetry, and the atoms lie up to 0.23 Å from its sites. A learned potential took the relaxation's first steps, and DFT finished it."], "on_the_method": {"known_error": "In our tests on crystals other than halides to which it gave 4 to 6 eV, HSE06 missed 14 measured band gaps by 0.4 eV on average, nearly always too narrow, and 28 edges of absorption by as much, either way."}}, "run_times": {"this_property": ["The learned potential PET-MAD, first guess at the structure, which DFT may not use (40 atoms): 12 s on 4 vCPUs (AMD EPYC).", "r²SCAN single point, 2 runs (40 atoms, spin-polarised): 25 s (3×3×3 k-mesh) and 75 s (16 k-points, light settings) on 4 vCPUs.", "r²SCAN single point, 60 runs: from 10 s (40 atoms, 5×5×5 k-mesh) to 8.6 min (80 atoms, 2×2×2 k-mesh, spin-polarised, light settings) on 16 vCPUs, summing to 92 min.", "r²SCAN relaxation, 3 runs (40 atoms, 3×3×3 k-mesh): from 12 s (4 steps) to 6.8 min (spin-polarised, 5 steps) on 16 vCPUs, summing to 9.8 min.", "r²SCAN single point with band energies, 5 runs (40 atoms): from 8 s (3×3×3 k-mesh, bands at 25 k-points) to 11 min (4×4×4 k-mesh, bands at 80 k-points, spin-polarised) on 16 vCPUs, summing to 25 min.", "r²SCAN single point with band energies (40 atoms, 3×3×3 k-mesh, bands at 2 k-points): 10 s on 4 vCPUs (AMD EPYC).", "The learned potential PET-OMat, first guess at the structure, which DFT may not use (40 atoms): 8 s on 4 vCPUs (Intel Xeon).", "The learned potential PET-OMat, relaxations of the shaken end members, with the choice of their supercell (40 atoms): 21 s on 4 vCPUs (Intel Xeon).", "icet and the learned potential PET-OMat, search for a special quasirandom structure, and its relaxation to start DFT from (40 atoms): 30 s on 4 vCPUs (Intel Xeon).", "HSE06 single point with band energies (40 atoms, 2×2×2 k-mesh, bands at 2 k-points, spin-polarised): 5.4 min on 32 vCPUs (AMD EPYC).", "Together these used 37 vCPU-hours.", "Its runs, timed or not, include those on its pure end members."]}}